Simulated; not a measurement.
{"formula": "Mn3Pd2Au", "space_group": "P4/mmm", "property": "Mössbauer parameters", "of": {"nucleus": "197Au"}, "method": {"name": "r²SCAN", "program": "dft", "known_error": "Those of linear gold(I) were 11 to 38% too small, and those of square-planar gold(III) up to 1.9 mm/s off, most of all where the measured one is near zero. These runs use the DFT code's usual PAW data, as the ground state did."}, "notes": ["The hyperfine field rests on the calculated magnetic order, leaves out its orbital and dipolar parts, which can be as large, and isn't given as a value. It has hardly been tested at this nucleus, and may be several times off.", "Spin–orbit coupling is left out, which can move the gradients at and beside Au. In our tests it moved some heavy elements' by next to nothing, and Bi's in Bi₂Se₃ by over half.", "The gradients are those of the magnetic state, whose order, uneven filling of the orbitals or slight distortion can give a site a gradient or an asymmetry that the structure's symmetry forbids.", "The line was fitted to shifts from −1.47 to +2.45 mm/s, so one outside that range may be further off.", "The remaining notes are on the crystal's structure and ground state.", "r²SCAN can give a metal moments that are too large, or that the real one lacks, and can choose the wrong order.", "r²SCAN's large moments on Mn made several metals' volumes over 5% too large in our tests."], "caution": "The crystal's structure or ground state is in some doubt; see the notes after the results.", "values": {"sites": {"Au": {"isomer_shift_mm_per_s": null, "quadrupole_splitting_mm_per_s": -0.1, "Vzz_1e21_V_per_m2": -0.95, "asymmetry": 0, "Vzz_axis": "along c", "contact_hyperfine_field_T": null}}}, "structure": {"cell": {"a": 2.871, "c": 11.116}, "sites": [["Mn", "1a", 0, 0, 0], ["Mn", "2g", 0, 0, 0.3233], ["Pd", "2h", 0.5, 0.5, 0.1614], ["Au", "1d", 0.5, 0.5, 0.5]], "relaxed_in": "r²SCAN", "starting_structure": "a calculated one from the Alexandria database"}, "ground_state": {"method": "r²SCAN", "program": "dft", "energy_above_hull_meV_per_atom": 22, "magnetic_order": "antiferromagnetic"}, "notes_on_the_results": {"notes": ["The parameters are for atoms at rest. Velocities are for the γ ray of 77.3 keV. The splitting has the sign of eQVzz, for the ground level's tabulated quadrupole moment Q of +547 mb (Stone, IAEA, INDC(NDS)-0833, 2021).", "At Au the isomer shift comes out as +2.95 mm/s.", "At Au, a coarser mesh of k-points changes the quadrupole splitting by 0.02 mm/s.", "At Au the calculation gives a contact hyperfine field of zero.", "By Löwdin's projections in the DFT code, Au's d orbitals hold 9.69 electrons, and dxy + dx²−y² − (dxz + dyz)/2 − dz² is 0.00, with z along the axis of Vzz. These counts move charge from anions to cations, so they compare only between sites with like neighbours, and to about 0.03 electron. A positive imbalance makes Vzz more positive, but uneven p orbitals, which aren't counted, often outweigh it.", "The isomer shift is against a source in Pt, from the density at the nucleus by a straight line that is fitted to the measured shifts of 12 sites. It misses those by nearly a fifth of their range, so the shift isn't given as a value.", "The remaining notes are on the crystal's structure and ground state.", "The crystal's relaxation moved far from the starting structure."]}, "run_times": {"this_property": ["r²SCAN single point with electric field gradients (12 atoms, 1,024 k-points, spin-polarised): 48 s on 16 vCPUs (Intel Xeon).", "r²SCAN single point with electric field gradients on a coarser k-mesh as a check (12 atoms, 576 k-points, spin-polarised): 2.5 min on 4 vCPUs (Intel Xeon).", "r²SCAN single point (12 atoms, 512 k-points, spin-polarised): 14 s on 16 vCPUs (AMD EPYC).", "Together these used 27 vCPU-minutes."]}}